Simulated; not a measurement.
{"formula": "SrCaFeSnO6", "space_group": "F-43m", "property": "band gap", "method": {"name": "HSE06, without phonons or spin–orbit coupling", "program": "dft", "known_error": "In our tests HSE06 and r²SCAN disagreed on which magnets are half-metals, as on Co₂MnSi and Co₂FeSi, and we have no test of one spin's gap against measurement."}, "notes": ["HSE06 exaggerates a metal's splitting of the spins, and can make a half-metal of one that really has no such gap, or no moments.", "The calculation keeps the crystal's symmetry, so it could miss a gap that needs orbitals or charges to order, or atoms to pair.", "The remaining notes are on the crystal's structure and ground state.", "r²SCAN+U can choose the wrong magnetic order, or give one to a crystal that really has none."], "caution": "The crystal's structure or ground state is in some doubt; see the notes after the results.", "structure": {"cell": {"a": 7.869}, "sites": [["Sr", "4a", 0, 0, 0], ["Ca", "4b", 0.5, 0.5, 0.5], ["Fe", "4c", 0.25, 0.25, 0.25], ["Sn", "4d", 0.75, 0.75, 0.75], ["O", "24g", 0.0063, 0.25, 0.25]], "relaxed_in": "r²SCAN+U (U = 2.5 eV on Fe)", "starting_structure": "a calculated one from the Alexandria database"}, "values": {"band_gap_eV": 0.0, "gap_of_one_spin_eV": 3.41, "sizes_of_the_largest_moments_within_atomic_spheres_μB": {"Fe": 3.56}}, "ground_state": {"method": "r²SCAN+U", "program": "dft", "energy_above_hull_meV_per_atom": 118, "band_gap_eV": 0.0, "band_gap_with_spin_orbit_eV": 0.0, "magnetic_order": "ferromagnetic"}, "notes_on_the_results": {"notes": ["It is a half-metal in HSE06: the minority spin has a gap of 3.41 eV, with the Fermi level about 0.8 eV above the gap's lower edge.", "In r²SCAN+U it is a half-metal too.", "The remaining notes are on the crystal's structure and ground state.", "The Fe ions lie on a symmetry axis and, by a rough count from the net moment, may have their d level partly filled, and no run started from a Jahn–Teller distortion that alternates from ion to ion. So r²SCAN+U could have missed a gap that needs such a distortion, or an order of the orbitals or charges.", "The crystal comes out as a metal with its U, which suits insulators: a U favours moments, and an order of charges or orbitals that would open a gap can be missed."]}, "run_times": {"this_property": ["HSE06 single point with band energies, 2 runs (10 atoms, 5×5×5 k-mesh, bands at 6 k-points, spin-polarised): 39 to 42 s each on 16 vCPUs (AMD EPYC).", "PBEsol+U single point, 6 runs (10 atoms, 3×3×3 k-mesh, spin-polarised): 5 to 7 s each on 4 vCPUs (AMD EPYC), summing to 35 s.", "PBEsol+U search for the lowest filling of the orbitals (10 atoms, 3×3×3 k-mesh, spin-polarised, light settings): 9 s on 4 vCPUs (AMD EPYC).", "Together these used 25 vCPU-minutes."]}}